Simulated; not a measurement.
{"formula": "Y3AlN2", "space_group": "P6_3/mmc", "property": "relaxed structure and formation energy", "method": {"name": "r²SCAN", "program": "dft", "known_error": "On compounds other than oxides and halides in our tests, it missed measured formation enthalpies by 0.06 eV per atom and volumes by 1.6% on average. Its competing phases and elements may have used any of our builds. Put on one zero, their energies agreed within 0.13 meV per atom in nine of ten, but about one magnetic run in fifty ended in another state."}, "notes": ["A learned potential took the relaxation's first steps, and DFT finished it. No distortion of lower symmetry was looked for, except any that an order of spins or orbitals brings, so the crystal may be unstable against one.", "The hull is built from a list of measured and predicted phases of these elements, in the same method. Most of those were relaxed by a learned potential and then loosely by DFT, which in a few left the potential's cell as it was.", "In our tests the cohesive energies of 22 transition metals missed by 0.4 eV per atom on average, and a compound carries its elements' errors in proportion.", "The states at the Fermi level are averaged over about 0.1 eV.", "A label such as Y1 counts that element's sites, in the structure's order.", "The formation energy is relative to hcp Y (ferromagnetic in r²SCAN, unlike the real metal; the moments lower that metal by about 40 meV per Y atom), fcc Al and N₂ molecules.", "Our list of phases has no other structure of this formula, so none was compared."], "values": {"formation_energy_eV_per_atom": -1.358, "energy_above_hull_meV_per_atom": 121, "cohesive_energy_eV_per_atom": 5.61, "band_gap_eV": 0.0, "states_at_fermi_level_per_eV_per_atom": 0.34, "unenhanced_sommerfeld_coefficient_mJ_per_K2_per_mol_of_atoms": 0.81, "density_g_per_cm3": 4.84, "volume_Å3_per_atom": 18.41, "magnetic_order": "none", "dimensions_of_bonding": 3, "is_polar": false, "nearest_neighbours_Å": {"Y–N": 2.39, "Y–Al": 3.22}, "neighbours": {"Y1": "6 N at 2.48 Å and 12 Y (6 at 3.40 and 6 at 3.48 Å) [YN₆ octahedron]", "Y2": "3 N at 2.39 Å, 3 Al at 3.22 Å and 9 Y (3 at 3.40 and 6 at 3.48 Å)", "Al": "6 Y at 3.22 Å", "N": "6 Y (3 at 2.39 and 3 at 2.48 Å) [NY₆ octahedron]"}, "shortest_distances_of_other_pairs_Å": {"Al–Al": 3.48}, "lowest_mixture_of_other_formulas": [{"formula": "YN", "space_group": "Fm-3m", "share_of_atoms": 0.556, "formation_energy_eV_per_atom": -1.959, "structure_is_from": "the Materials Project"}, {"formula": "Y3AlN", "space_group": "Pm-3m", "share_of_atoms": 0.278, "formation_energy_eV_per_atom": -1.059, "structure_is_by_analogy": true}, {"formula": "YAl2", "space_group": "Fd-3m", "share_of_atoms": 0.167, "formation_energy_eV_per_atom": -0.581, "structure_is_from": "the Materials Project"}], "energy_above_that_mixture_meV_per_atom": 121}, "structure": {"cell": {"a": 3.482, "c": 21.04}, "sites": [["Y", "2a", 0, 0, 0], ["Y", "4f", "1/3", "2/3", 0.1304], ["Al", "2b", 0, 0, 0.25], ["N", "4f", "1/3", "2/3", 0.5689]], "relaxed_in": "r²SCAN", "before_relaxation": {"source": "a calculated one from the Open Quantum Materials Database", "space_group": "P6_3/mmc", "cell": {"a": 3.476, "c": 21.034}, "sites": [["Y", "2a", 0, 0, 0], ["Y", "4f", "1/3", "2/3", 0.1308], ["Al", "2b", 0, 0, 0.25], ["N", "4f", "1/3", "2/3", 0.5694]]}}, "notes_on_the_results": {"notes": ["Through its 6 N, Y1 shares edges with 12 Y, and corners with 6 Y (Y–N–Y 177°). Through its 3 N, Y2 shares edges with 3 Y, and corners with 9 Y (Y–N–Y 93 to 177°). That count leaves out Al.", "No lower state came from starting with parallel spins."]}, "run_times": {"relaxation_and_ground_state": ["The learned potential PET-MAD, first guess at the structure, which DFT may not use (12 atoms): 17 s on 4 vCPUs (AMD EPYC).", "r²SCAN single point, 5 runs (12 atoms): from 10 s (200 k-points, light settings) to 18 s (200 k-points, spin-polarised, light settings) on 4 vCPUs (AMD EPYC), summing to 76 s.", "r²SCAN relaxation (12 atoms, 242 k-points, 5 steps): 9 s on 16 vCPUs (AMD EPYC).", "r²SCAN single point with band energies (12 atoms, 242 k-points, bands at 135 k-points): 12 s on 16 vCPUs (AMD EPYC).", "Together these used 12 vCPU-minutes."]}}